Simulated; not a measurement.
{"reaction": "TiFCl3 → TiCl3 + F", "what": "Loss of F from trichlorofluorotitanium as a radical, in the gas", "about": "Each species is calculated as one uncharged molecule in vacuum, in its lowest form found, whatever its form in a real solid, liquid or vapour. Molecules are chosen to fill series, and some have never been made.", "series": ["Loss of F from MFCl3 as a radical, in the gas", "Loss of X from TiCl3X as a radical, in the gas", "Loss of F from TiFZ3 as a radical, in the gas", "Loss of F from TiFₙCl₄₋ₙ as a radical, in the gas"], "method": {"program": "The DFT code, in Gaussian basis sets, with all electrons and scalar relativity (X2C).", "structures": "Shapes, conformers and spins were searched with the learned potential OrbMol-v2. The lowest few of each spin were then relaxed in PBE0-D3(BJ), which also gave the harmonic vibrations. That used x2c-TZVPPall on C and H, and the energies' basis on other atoms.", "energies": "Single points on those structures, each with a search for lower electronic states, in x2c-TZVPPall (quadruple zeta from K on) with added diffuse functions, and with no counterpoise correction. Open shells are unrestricted, and so is a singlet where that lowers it. Each species has the spin that is lowest in ωB97M-V, which is the main method. ωB97M(2) is a double hybrid. Its second-order term can fail badly for a partly filled d shell, above all in the first row.", "CCSD(T)": "On restricted Hartree–Fock orbitals, in x2c-TZVPPall, plus MP2's change on going to x2c-QZVPPall with added diffuse functions. Hf to Hg instead have cc-pwCVTZ-PP and cc-pwCVQZ-PP, with core potentials. The valence is correlated, with any shells just under it, and the rest is frozen. It isn't extrapolated to a complete basis.", "thermal_terms": "An ideal gas at 1 bar, of rigid rotors with PBE0-D3(BJ)'s unscaled harmonic vibrations. The entropy of modes under about 100 cm⁻¹ is damped by Grimme's formula. Only one conformer counts, so entropies and free energies of floppy molecules are rough. All the methods share these terms, and the spin–orbit shift.", "charges_and_bond_orders": "Intrinsic charges and spin populations come from the DFT code's own form of intrinsic atomic orbitals, and bond orders are Wiberg–Mayer indices in similar orbitals.", "spin_orbit_coupling": "Only degenerate radicals' first-order lowering is counted, from their PBE0 orbitals, or for a free atom from the DFT code's built-in PBE atom."}, "check_against_measurements": "On 30 measured transition metals' bond enthalpies (nearly all to F, Cl or methyl, and none of them to Zr or Hf), ωB97M-V is off by a mean of 18 kJ/mol (4.8%), and passes the marks that were set beforehand. Its changes between like molecules are 23% off, and 47 of the 49 clear ones have the right sign. The other methods' mean errors are PBE0-D3(BJ) 3.7%, r²SCAN-D4 6.2%, ωB97M(2) 5.3%, CCSD(T) 3.8% on 25. CCSD(T)'s leaves out 1 case with a free Cu atom or opposed spins, withheld by a rule made after this check showed that such values can be far off.", "check_of_the_search": "Of 139 random reactions that were searched again, with 2.5 times the effort and other random starts, 0 of 263 species and 2 of 32 saddles came out over 4 kJ/mol lower. The largest fall in a barrier was 41 kJ/mol (13%). The reaction enthalpies moved by a mean of 0.1 kJ/mol (0.04%). That leaves out 1 whose repeat hadn't ended.", "products_less_reactants": {"enthalpy_at_298_K_kJ_per_mol": {"ωB97M-V": 510.4, "PBE0-D3(BJ)": 516.2, "r²SCAN-D4": 559.7, "ωB97M(2)": 530.8, "CCSD(T)": 530.0}, "agreement": "The 5 values agree on its sign. They span 49 kJ/mol, or 10% of ωB97M-V's.", "its_parts_kJ_per_mol": {"ωB97M-V electronic energy": 516.1, "spin–orbit shift": -1.7, "PBE0-D3(BJ) zero-point energy": -7.8, "heating to 298 K": 3.8}, "PBE0-D3(BJ)_entropy_at_298_K_J_per_mol_K": 140, "ωB97M-V_Gibbs_energy_at_1_bar_kJ_per_mol": {"298 K": 469, "500 K": 441, "700 K": 413}, "D3(BJ)_dispersion's_part_of_PBE0's_value_kJ_per_mol": 3.8}, "the_broken_bond_in_PBE0-D3(BJ)": {"ligand": "F", "distances_Å": {"Ti–F": 1.731}, "bond_order": 0.94, "relaxed_force_constant_N_per_m": 477, "ligand's_intrinsic_charge_e": -0.41, "ligand's_Bader_charge_e": -0.6, "electronic_energy_to_part_the_unrelaxed_fragments_kJ_per_mol": 551, "their_relaxation_afterwards_kJ_per_mol": {"the rest": -29, "the ligand": 0}}, "ceilings_on_the_rate": {"method": "A rough ceiling, as no path was searched: the equilibrium constant, times the rate at which the two products would rejoin if every collision of hard spheres 5 Å across did so, and at most kT/h. A barrier to rejoining, a change of spin or the need to line up makes the real rate lower, perhaps by powers of ten. It's the forward rate alone, in the high-pressure limit, so a small molecule at a reactor's pressure can be far slower, and a surface far faster. The rates aren't checked against measurements, and an error of 10 kJ/mol changes one 8-fold at 300 °C. The methods share their entropies, whose error can be tenfold too, and isn't in the spread.", "200 °C": {"log10_of_the_rate_per_s": {"ωB97M-V": -39.1, "PBE0-D3(BJ)": -39.8, "r²SCAN-D4": -44.6, "ωB97M(2)": -41.4, "CCSD(T)": -41.3}, "spread_across_methods_in_powers_of_ten": 5.4, "in_ωB97M-V": {"set_by": "the products' parting", "ΔH_kJ_per_mol": 511, "log10_of_the_prefactor_of_exp(−ΔH/RT)_per_s": 17.3}}, "300 °C": {"log10_of_the_rate_per_s": {"ωB97M-V": -29.3, "PBE0-D3(BJ)": -29.9, "r²SCAN-D4": -33.8, "ωB97M(2)": -31.2, "CCSD(T)": -31.1}, "spread_across_methods_in_powers_of_ten": 4.5, "in_ωB97M-V": {"set_by": "the products' parting", "ΔH_kJ_per_mol": 511, "log10_of_the_prefactor_of_exp(−ΔH/RT)_per_s": 17.2}}, "400 °C": {"log10_of_the_rate_per_s": {"ωB97M-V": -22.5, "PBE0-D3(BJ)": -22.9, "r²SCAN-D4": -26.3, "ωB97M(2)": -24.1, "CCSD(T)": -24.0}, "spread_across_methods_in_powers_of_ten": 3.8, "in_ωB97M-V": {"set_by": "the products' parting", "ΔH_kJ_per_mol": 511, "log10_of_the_prefactor_of_exp(−ΔH/RT)_per_s": 17.2}}}, "species": [{"species": "TiFCl3", "name": "trichlorofluorotitanium", "formula": "Cl3FTi", "spin": "singlet", "starts_relaxed": {"by the learned potential": 16, "by DFT, until clearly higher": 3}, "in_PBE0-D3(BJ)": {"bonds_to_the_centre": [{"ligand": "F", "count": 1, "distances_Å": {"Ti–F": 1.731}, "bond_order": 0.94, "relaxed_force_constant_N_per_m": 477, "ligand's_intrinsic_charge_e": -0.41}, {"ligand": "Cl", "count": 3, "distances_Å": {"Ti–Cl": 2.167}, "bond_order": 1.07, "relaxed_force_constant_N_per_m": 269, "ligand's_intrinsic_charge_e": -0.31}], "angles_degrees": {"Cl–Ti–Cl": [110], "Cl–Ti–F": [109]}, "centre's_charge_e": {"intrinsic": 1.34, "Bader": 2.17}, "dipole_moment_D": 0.24, "highest_filled_level_eV": -9.65, "orbital_gap_eV": 6.03, "zero_point_energy_kJ_per_mol": 17.7, "entropy_at_298_K_J_per_mol_K": 352, "strongest_harmonic_infrared_bands_[cm⁻¹,km/mol]": [[140, 2], [175, 4], [419, 8], [514, 334], [785, 174]], "atoms_Å": "Ti 0.000 0.000 0.000; F 1.258 -0.958 -0.703; Cl 0.679 2.050 0.187; Cl -0.490 -0.787 1.959; Cl -1.752 -0.077 -1.273"}}, {"species": "TiCl3", "name": "titanium trichloride", "formula": "Cl3Ti", "spin": "doublet", "⟨S²⟩_in_ωB97M-V": 0.753, "starts_relaxed": {"by the learned potential": 16, "by DFT, until clearly higher": 5}, "in_PBE0-D3(BJ)": {"bonds_to_the_centre": [{"ligand": "Cl", "count": 3, "distances_Å": {"Ti–Cl": 2.19}, "bond_order": 0.99, "relaxed_force_constant_N_per_m": 248, "ligand's_intrinsic_charge_e": -0.4}], "angles_degrees": {"Cl–Ti–Cl": [120]}, "centre's_charge_e": {"intrinsic": 1.18, "Bader": 1.81}, "centre's_intrinsic_spin_population": 1.08, "dipole_moment_D": 0.0, "highest_filled_level_eV": -7.67, "orbital_gap_eV": 4.49, "zero_point_energy_kJ_per_mol": 9.9, "entropy_at_298_K_J_per_mol_K": 333, "strongest_harmonic_infrared_bands_[cm⁻¹,km/mol]": [[503, 340]], "atoms_Å": "Ti 0.000 0.000 0.000; Cl 0.498 -2.129 0.122; Cl -1.982 0.623 -0.694; Cl 1.484 1.506 0.572"}}, {"species": "F", "name": "fluorine atom", "formula": "F", "smiles": "[F]", "spin": "doublet", "⟨S²⟩_in_ωB97M-V": 0.752}], "run_times": ["search over shapes, conformers and spins, with the learned potential OrbMol-v2, 2 runs (4 to 5 atoms): 17 to 53 s each on 4 vCPUs (AMD EPYC).", "PBE0-D3(BJ) relaxations and vibrations, in the DFT code, 3 runs (1 to 5 atoms): 4 to 280 s each on 4 vCPUs (AMD EPYC).", "single points in four functionals, with PBE0's charges and bond orders, in the DFT code, 3 runs (1 to 5 atoms): 3 to 59 s each on 4 vCPUs (AMD EPYC).", "CCSD(T) in a triple-zeta basis, and MP2 in a quadruple-zeta one, in the DFT code, 2 runs (4 to 5 atoms): 20 to 104 s each on 8 vCPUs (AMD EPYC).", "CCSD(T) in a triple-zeta basis, and MP2 in a quadruple-zeta one, in the DFT code (1 atoms): 4 s on 4 vCPUs (AMD EPYC).", "PBE0-D3(BJ) single points of the two unrelaxed fragments, in the DFT code (4 atoms): 16 s on 4 vCPUs (AMD EPYC)."]}